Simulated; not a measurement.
{"step": "H2* → 2 H*", "covered_by": "SiCl*, 6 in the cell, or 5.7 a nm²", "face": "δ-Ni₂Si(100)", "about": "Part of a network of reactions for the thermal atomic layer deposition of Ni2Si on itself. The slab was cut from the crystal at rev-vdW-DF2's lattice (a = 5.016, b = 3.715, c = 7.040 Å), and is 6.9 Å thick, with its lowest 44% of atoms held and Ni outermost. In rev-vdW-DF2 it had the lowest surface energy, by only 1 to 3%, of 57 endings of 9 low-index faces that aren't polar, each in its smallest cell, at chemical potentials midway between those of the film's equilibria with its two neighbouring solids. In rev-vdW-DF2's tests of this slab with Cl, CO and an adatom, a finer k-mesh than the energies' moved an energy of adsorption by up to 0.007 eV (0.5%), a wider cell (where the site was the same) by 0.009 eV (0.7%), and more held layers by 0.07 eV (5.0%), where the percentages are of those energies' mean size. The film is taken to be this form of the crystal, though it may grow in another, or be amorphous.", "method": "Plane-wave PAW DFT in our DFT code. rev-vdW-DF2 made the structures and vibrations, from starts that learned potentials proposed, and r²SCAN+rVV10, optB88-vdW and RPBE are single points on those structures. optB88-vdW is close kin to rev-vdW-DF2, so their agreement shows little. RPBE has no dispersion, so it binds large fragments too weakly, to the slab and to each other. A star marks what is adsorbed. Energies are electronic, with no zero-point energy unless they say so. PET-MAD ran with D3 dispersion. The slab is Ni48Si24, with its lowest 32 atoms held, in a cell of 1.05 nm² by 22.5 Å, with a dipole correction. Its k-mesh is 2×2 shifted for structures and 3×3 for energies, which are extrapolated from a Gaussian smearing of 0.2 eV. Each energy had a search for lower electronic states. rev-vdW-DF2's also tested for a magnet, and the other methods have spin only where it found one. In a bond or a structure the slab's atoms are marked (s) and the layer's (l), and z is from the slab's highest atom under the layer alone. Atoms count as bonded within 1.22 times the sum of their covalent radii plus 0.1 Å, and hollows of different stacking aren't told apart. Wavenumbers are with the slab held still, so by the reduced mass the stretch of a bond to one of its atoms is too low, by up to about half where that atom is much the lighter. The layer is held still too, so the stretch of a heavy atom's bond to one of its light atoms can be several times too low. The layer's copies are spectators, and whatever the equation names is added to them. Every structure has that same count, which stay whole on the slab but are arranged anew, and its energy is taken against the layer alone, as its own search arranged it, which needn't be the lowest way. What is added can squeeze the spectators into the rest of a small cell, which can cost more than on a wide face at this coverage. Only a metal atom that is added, bare or in a complex, may bond to spectators, and not if one of its ligands is their like. Any other bond to one counts as another species, and so as another step. Whether such a layer would form, or last at a process's temperature, isn't tested here. Each reactant and product is at its lowest found, in a cell of its own with the whole layer. But H2* was sought by landing the free molecule, so a lower form may lie behind a barrier. A path may pass through such a form, and the values still count from the given one.", "the_layer_alone_in_rev-vdW-DF2": {"copies_by_their_bonds": {"Si to 3 Ni and 1 Si": 3, "Si to 2 Ni": 2, "Si to 3 Ni": 1}, "contacts_of_bonding_length_between_copies": {"Si–Si": 3}}, "search": "The learned potential PET-MAD began 18 scans and 40 guesses with the bonds half made, tried tops in 64 further arrangements of the spectators, and refined the lowest. DFT tried 2 of its lowest paths, and a lower one may exist. Moves between sites, of the spectators too, are taken to be faster than the step.", "known_errors": ["Against 15 barriers of small molecules on Ru, Rh, Ir and NiAl, derived from measurements (three are those of functionals that match molecular beams, one of them RPBE), the mean absolute error was 0.41 eV (46% of the mean size) in rev-vdW-DF2, 0.50 (55%) in r²SCAN+rVV10, 0.35 (39%) in optB88-vdW and 0.16 (18%) in RPBE. On average rev-vdW-DF2 put the 7 from the gas 0.56 eV (77%) too low, the 5 splittings on the surface 0.29 eV (31%) too low and the 3 recombinations 0.28 eV (22%) too high. In rev-vdW-DF2, 29 differences between them of over 0.2 eV (0.87 on average) were 58% off, and 86% had the right sign. So rev-vdW-DF2 missed our pass mark (0.2 eV and 25%, with differences under 50% off and 85% right in sign). RPBE met it. Trends between faces are barely tested. No measured case had a halogen, a precursor or a large ligand, or was on Mo or a silicide.", "That check is of clean faces. Among spectators only two values were checked, water's binding among O on Ru and CO's barrier to burning among O on Rh (with 0.44 of a layer, against the measured 0.5), and the mean absolute error was 0.18 eV (20% of the mean size) in rev-vdW-DF2, 0.33 (37%) in r²SCAN+rVV10, 0.18 (21%) in optB88-vdW and 0.27 (30%) in RPBE. These are too few for a pass.", "A lower arrangement may exist. A fragment that is no step's reactant has seldom had such a start.", "Of 161 random states and tops on covered faces, a search twice as long from another seed found one lower by over 0.1 eV for 29 (18%), by 1.12 eV at most, and only a higher one for 25. It found one for 1 of the 2 that had none.", "In 14 random cases with no spin in the narrower cells, VASP's r²SCAN+rVV10 gave the saddles' heights over their two ends within 0.008 eV of this program's on average (1.0% of their mean size), and 0.04 eV at worst."], "outcome": "The top is a saddle that was converged on DFT's forces, with a negative curvature along its mode. DFT relaxations from its two sides gave the structures before and after it. Those could stop at 0.05 eV/Å, so either may be a shelf and no true minimum.", "top_above_the_reactants_eV": {"covered": {"rev-vdW-DF2": 0.19, "r²SCAN+rVV10": 0.14, "optB88-vdW": 0.26, "RPBE": 0.24, "range": "0.12 eV, 58% of their mean size (0.12 eV without RPBE)"}, "clean": {"rev-vdW-DF2": 0.44, "r²SCAN+rVV10": 0.41, "optB88-vdW": 0.48, "RPBE": 0.48}}, "top_above_the_free_molecule_eV": {"covered": {"rev-vdW-DF2": -0.15, "r²SCAN+rVV10": -0.28, "optB88-vdW": -0.06, "RPBE": 0.18, "range": "0.46 eV, 275% of their mean size (0.22 eV without RPBE)", "signs": "differ, but only by RPBE's"}, "clean": {"rev-vdW-DF2": -0.14, "r²SCAN+rVV10": -0.32, "optB88-vdW": -0.04, "RPBE": 0.1}}, "top_above_the_products_eV": {"covered": {"rev-vdW-DF2": 0.34, "r²SCAN+rVV10": 0.35, "optB88-vdW": 0.32, "RPBE": 0.31, "range": "0.04 eV, 12% of their mean size (0.03 eV without RPBE)"}, "clean": {"rev-vdW-DF2": 0.4, "r²SCAN+rVV10": 0.37, "optB88-vdW": 0.4, "RPBE": 0.47}}, "reaction_energy_eV": {"covered": {"rev-vdW-DF2": -0.16, "r²SCAN+rVV10": -0.22, "optB88-vdW": -0.07, "RPBE": -0.07, "range": "0.15 eV, 115% of their mean size (0.15 eV without RPBE)", "signs": "agree"}, "clean": {"rev-vdW-DF2": 0.04, "r²SCAN+rVV10": 0.05, "optB88-vdW": 0.09, "RPBE": 0.01}}, "rise_of_the_top_from_the_clean_face_eV": {"rev-vdW-DF2": -0.01, "r²SCAN+rVV10": 0.03, "optB88-vdW": -0.02, "RPBE": 0.08, "range": "0.10 eV, of values near zero (0.05 eV without RPBE)", "signs": "too near zero to tell"}, "entrance": "PET-MAD pressed the molecule through the layer onto the slab and lifted it off in several ways, and DFT relaxed only the highest point of the lowest one or two, with the height of its centre held and springs that keep its bonds from stretching far, which can raise it. A point whose layer then moved by over 0.8 Å is passed over, so the easiest way in may be lower. It lay 4.1 Å from the slab, and at -0.07 eV against the free molecule in rev-vdW-DF2. So no clear barrier over the gas was seen, but the potential may hide one further in. The layer moved by up to 0.3 Å in that relaxation, so a point further in may lie higher.", "rates": {"about": "By transition-state theory, at kT/h over the highest in free energy of the top and the two sides, with no tunnelling, diffusion or count of equivalent paths. Where two fragments meet, a constant is per site, and is to be multiplied by both coverages. The adsorbate's atoms vibrate harmonically on a rigid slab, with imaginary modes and those under 50 cm⁻¹ raised to that, which understates the entropy of what is loosely bound. They leave out the layer's own vibrations and the entropy of its arrangements.", "°C": [200, 300, 400], "forward": {"rev-vdW-DF2_zero_point_change_to_the_top_eV": -0.1, "rev-vdW-DF2_prefactor_over_the_top_at_300_°C_per_s": "6.6e+12", "log10_rate_constant_per_s": {"rev-vdW-DF2": [11.8, 12.0, 12.2], "r²SCAN+rVV10": [12.4, 12.5, 12.6], "optB88-vdW": [11.1, 11.4, 11.7], "RPBE": [11.3, 11.6, 11.8], "range": [1.3, 1.1, 0.9], "range_without_RPBE": [1.3, 1.1, 0.9]}}, "backward": {"rev-vdW-DF2_zero_point_change_to_the_top_eV": -0.04, "rev-vdW-DF2_prefactor_over_the_top_at_300_°C_per_s": "1.3e+13", "log10_rate_constant_per_s": {"rev-vdW-DF2": [9.8, 10.5, 10.9], "r²SCAN+rVV10": [9.7, 10.4, 10.8], "optB88-vdW": [10.0, 10.6, 11.1], "RPBE": [10.2, 10.8, 11.2], "range": [0.5, 0.4, 0.4], "range_without_RPBE": [0.3, 0.2, 0.3]}}, "from_the_gas": {"about": "Of an ideal gas that is trapped at every collision, and then either leaves or takes this step, on 15 sites a nm². It assumes a free way to where the path begins, which may be a ready hole in the layer, so the real chance may be orders of magnitude lower.", "collisions_per_site_and_s_at_10_Pa": [57000.0, 52000.0, 48000.0], "log10_chance_per_collision_if_the_way_in_is_free": {"rev-vdW-DF2": [-0.3, -0.5, -0.6], "r²SCAN+rVV10": [0.0, -0.1, -0.1], "optB88-vdW": [-1.1, -1.1, -1.2], "RPBE": [-3.6, -3.2, -3.0], "range": [3.6, 3.1, 2.9], "range_without_RPBE": [1.1, 1.0, 1.1]}}}, "in_rev-vdW-DF2": {"apart": {"H2*": "H to 1 Ni (×2)", "H*": "H to 2 Ni"}, "along_the_path": {"before": {"eV_against_the_top_on_the_structures_mesh": -0.18, "parting_H1–H2_Å": 0.85, "bonded": "H to 1 Ni (×2)"}, "top": {"eV_against_the_top_on_the_structures_mesh": 0.0, "parting_H1–H2_Å": 1.27, "bonded": "H to 1 Ni (×2)"}, "after": {"eV_against_the_top_on_the_structures_mesh": -0.35, "parting_H1–H2_Å": 2.25, "bonded": "H to 1 Ni and 1 Si; H to 2 Ni"}}, "at_the_top": {"bonds_to_the_slab_Å": {"H1–Ni(s)": [1.51], "H2–Ni(s)": [1.57]}, "bader_charge_e": -0.12, "bader_charges_e": {"H1": -0.06, "H2": -0.06}, "work_function_eV": {"the_layer_alone": 5.45, "with_it": 5.41}, "wavenumbers_cm-1": "867i 352 471 541 1511 1850", "to_the_nearest_spectators_Å": ["H2–Si(l) 3.02", "H2–Si(l) 3.02", "H1–Cl(l) 3.28"], "structure_Å": "H1 0.00 0.00 0.89; H2 -0.88 -0.91 0.80; Ni(s) -0.33 -0.31 -0.55; Si(l) -1.24 -3.90 1.00; Si(l) -3.86 -1.29 1.03; Cl(l) 2.79 0.30 2.60"}}, "run_times": ["a search for a fragment's layers with the learned potential PET-MAD (100 atoms): 3,895 s on 16 vCPUs (AMD EPYC).", "anneals by molecular dynamics, and relaxations with a learned potential, and not DFT (84 atoms): 102 s on one shared H100.", "relaxations with a learned potential, and not DFT (84 atoms): 1 s on one shared H100.", "rev-vdW-DF2 relaxation of a slab in our DFT code, 5 runs (84 atoms): 69 to 139 s each on 16 vCPUs (AMD EPYC, Intel Xeon).", "rev-vdW-DF2 single point on a slab in our DFT code, with a search for lower electronic states, 4 runs (84 to 86 atoms): 60 to 533 s each on 16 vCPUs (AMD EPYC, Intel Xeon).", "a search for a fragment's poses with the learned potential PET-MAD (74 atoms): 314 s on 16 vCPUs (AMD EPYC).", "a search for a step's saddles with the learned potential PET-MAD, 2 runs (74 to 86 atoms): 537 to 890 s each on 16 vCPUs (AMD EPYC, Intel Xeon).", "a search for a fragment's poses among spectators with the learned potential PET-MAD (86 atoms): 830 s on 16 vCPUs (Intel Xeon).", "rev-vdW-DF2 search for a saddle and its ends in our DFT code, with the learned potential PET-MAD choosing the steps (86 atoms): 341 s on 16 vCPUs (AMD EPYC).", "r²SCAN+rVV10 single point on a slab in our DFT code, with a search for lower electronic states, 2 runs (84 to 86 atoms): 156 to 262 s each on 16 vCPUs (AMD EPYC, Intel Xeon).", "optB88-vdW single point on a slab in our DFT code, with a search for lower electronic states, 2 runs (84 to 86 atoms): 88 s each on 16 vCPUs (Intel Xeon).", "RPBE single point on a slab in our DFT code, with a search for lower electronic states, 2 runs (84 to 86 atoms): 49 to 79 s each on 16 vCPUs (AMD EPYC, Intel Xeon).", "rev-vdW-DF2 force constants of an adsorbate by finite differences in our DFT code (86 atoms): 157 s on 16 vCPUs (AMD EPYC)."]}